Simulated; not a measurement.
{"subject": "Diffusion of one Ti adatom at a close-packed step of Rh(100)", "series": ["Adatoms at a close-packed step of Rh(100), in which the adatom changes", "Ti adatoms at a close-packed step of metals' fcc (100) faces, in which the substrate's metal changes"], "substrate": "The cell has Rh₈₀ and one adatom, in 10.69 × 12.25 Å at 84°, and is 23.4 Å high. It was cut from the fcc crystal (a = 3.780 Å in PBEsol), with close-packed rows along x, and its lowest 40 atoms are held. The slab is the vicinal (9 1 1) face, whose straight steps have no kinks and lie only four or five rows apart. The clean slab was relaxed in each semilocal method, also from one random shake, which found nothing lower by over 0.02 eV. No other reconstruction was tried, whatever the real face does.", "method": {"PBEsol": "Plane-wave PAW in the DFT code, with a cutoff of 420 eV (the middle of a smooth one), 3 × 3 k-points centred on Γ, Gaussian smearing of 0.15 eV extrapolated to zero, and a dipole correction. Sites and saddles were run without spin, unless a test of each found a lower magnetic state. Each site and saddle is converged to 0.03 eV/Å on DFT's own forces, and each saddle's DFT curvature along its path is negative or nearly zero, unless a doubt says otherwise. Forces had an SCF tolerance of 1e-6 eV an atom, which is looser than the default. Each energy had the default, and the program's search for lower electronic states. In a magnetic slab that search keeps the order of the slab's moments.", "r²SCAN+rVV10": "Converged in the same way at its own lattice constant (+0.2%), with a cutoff of 450 eV. Its points began at PBEsol's, and it had no search of its own for other sites or paths.", "RPBE": "Converged in the same way at its own lattice constant (+1.9%), with a cutoff of 420 eV. Its points began at PBEsol's, and it had no search of its own for other sites or paths.", "search": "The learned potential PET-MAD-S v1.6.0, corrected to this case's 30 PBEsol points, proposed the structures. From 23 unlike places it found 4 sites and traced 6 paths between sites, and 1 exchange with one surface atom, of which DFT followed the lowest if it came within about 0.6 eV of the hops. Every energy here is DFT's, but which sites a saddle joins, and the stability of each point in other directions, rest on that corrected potential.", "left_out": "The energies have no zero-point or thermal part, and no spin–orbit coupling. The cell is neutral, and the surface has no defects but those named."}, "known_errors": ["Against 5 measured barriers along steps, r²SCAN+rVV10's median error is 35% (0.27 eV), and against 10 measured Ehrlich–Schwoebel barriers it is 0.15 eV (120% of their mean size), with 0.68 eV the worst. PBEsol's are 39% and 136%, and RPBE's 30% and 98%. Always guessing the median measured value would err by 18% and 0.05 eV (44%), so both miss our marks. It was noticed afterwards that one measured descent probably counts from a trap at the step's brink. Counted so, r²SCAN+rVV10's median error falls to 0.10 eV (85%), which still misses. Real steps have kinks, at which descent can be easier. On flat faces, mostly of metals, r²SCAN+rVV10's barriers have a median error of 26% against 87 measurements, which misses our mark of 20%.", "Against 26 measured adsorption energies of metal atoms, nearly all on metals, r²SCAN+rVV10's median error is 26% (0.53 eV; always guessing the measured median gives 15%), and it binds too strongly in 21. That misses our mark of 10%.", "A harder search from other starts, begun on another potential, was made for 7 random cases of this sort (1 slower one had not ended, and may do worse). It changed none of 27 barriers by over 0.03 eV, and 1 more had a value in only one of the searches. Rearranged structures are only met by chance, and it met one over 0.1 eV below the usual search's lowest in none of those cases.", "In 4 random cases at steps, one more layer with a finer k-mesh and more vacuum changed barriers by a mean of 0.02 eV (4% of their mean size) and at most 0.05 eV, and adsorption energies by a mean of 0.01 eV (1% or less of their mean size) and at most 0.01 eV. It changed one case's Ehrlich–Schwoebel barriers by more, from +0.09 to -0.06 eV by a hop, and from -0.07 to -0.16 by exchange. Wider terraces weren't tried. "], "meanings": "An adsorption energy is from the clean slab and the free atom, and is negative where the atom binds. The terrace's hop runs along the step, between the first and second rows behind the edge's own. A barrier for descending counts from the lowest site at the brink, or from the terrace's if the brink has none. An Ehrlich–Schwoebel barrier is the descent's saddle less that of the terrace's hop. In an exchange the adatom takes the place of an atom of the edge, and pushes it out to the step's foot. Exchange on the terrace and along the foot isn't covered, though on some (100) faces it is the terrace's easier move.", "doubts": ["Some of these results are doubtful; see the notes after them."], "energies_eV": {"barrier for hopping on the terrace": {"PBEsol": 0.752, "r²SCAN+rVV10": 0.747, "RPBE": 0.696}, "barrier for hopping along the step's foot": {"PBEsol": 0.679, "r²SCAN+rVV10": 0.689, "RPBE": 0.645}, "barrier for descending by a hop": {"PBEsol": 1.316, "r²SCAN+rVV10": 1.326, "RPBE": 1.191}, "Ehrlich–Schwoebel barrier, by a hop": {"PBEsol": 0.806, "r²SCAN+rVV10": 0.86, "RPBE": 0.726}, "barrier for descending by exchange": {"PBEsol": 0.835, "r²SCAN+rVV10": 0.743, "RPBE": 0.657}, "Ehrlich–Schwoebel barrier, by exchange": {"PBEsol": 0.325, "r²SCAN+rVV10": 0.277, "RPBE": 0.191}, "energy at the step's foot, from the terrace": {"PBEsol": -0.403, "r²SCAN+rVV10": -0.387, "RPBE": -0.339}, "adsorption energy at the step's foot": {"PBEsol": -8.029, "r²SCAN+rVV10": -7.188, "RPBE": -6.759}}, "agreement_between_methods": ["The barrier for hopping along the step's foot spans 0.044 eV among these 3 methods, or 7% of their mean size.", "The adsorption energy at the step's foot spans 1.270 eV among these 3 methods, or 17% of their mean size.", "Of descent by a hop and descent by exchange, descent by exchange is lower in PBEsol, r²SCAN+rVV10 and RPBE.", "They agree on the sign of each energy that more than one of them gives."], "rates_per_second": {"about": "At 25, 100, 250 and 400 °C, for crossing one copy of that saddle from the site that its barrier counts from, by transition-state theory with no tunnelling or recrossing. Every method takes PBEsol's prefactors, which treat the adatom alone, on a held slab, as a quantum harmonic oscillator. The prefactors haven't been checked against measurements, and an error of 0.1 eV in a barrier changes a rate 49-fold at 25 °C and 5.6-fold at 400 °C.", "hopping on the terrace": {"prefactor": "2.5e12, 2.5e12, 2.5e12, 2.5e12 (from vibrations of 4.1, 4.2 and 7.8 THz at the site, and 5.7 and 9.2 THz across the saddle)", "PBEsol": "4.9e-1, 1.8e2, 1.4e5, 6.0e6", "r²SCAN+rVV10": "5.9e-1, 2.1e2, 1.6e5, 6.5e6", "RPBE": "4.3e0, 1.0e3, 5.0e5, 1.6e7", "fastest_over_slowest": "8.8, 5.7, 3.5, 2.6"}, "hopping along the step's foot": {"prefactor": "6.3e12, 6.3e12, 6.2e12, 6.2e12 (from vibrations of 4.0, 4.2 and 7.7 THz at the site, and 2.4 and 8.6 THz across the saddle)", "PBEsol": "2.1e1, 4.2e3, 1.8e6, 5.1e7", "r²SCAN+rVV10": "1.4e1, 3.1e3, 1.4e6, 4.3e7", "RPBE": "7.9e1, 1.2e4, 3.8e6, 9.2e7", "fastest_over_slowest": "5.5, 3.9, 2.7, 2.1"}, "descending by a hop": {"prefactor": "2.3e12, 2.3e12, 2.3e12, 2.3e12 (from vibrations of 3.8, 4.0 and 7.9 THz at the site, and 5.7 and 9.1 THz across the saddle)", "PBEsol": "1.3e-10, 3.9e-6, 4.9e-1, 3.3e2", "r²SCAN+rVV10": "8.8e-11, 2.8e-6, 3.9e-1, 2.7e2", "RPBE": "1.7e-8, 1.9e-4, 7.8e0, 2.8e3", "fastest_over_slowest": "1.9e2, 67, 20, 10"}, "descending by exchange": {"prefactor": "2.5e12, 2.5e12, 2.5e12, 2.5e12 (assumed to be that for hopping on the terrace, so these rates may be tenfold off or more)", "PBEsol": "1.9e-2, 1.3e1, 2.3e4, 1.4e6", "r²SCAN+rVV10": "6.9e-1, 2.3e2, 1.8e5, 7.0e6", "RPBE": "2.0e1, 3.4e3, 1.2e6, 3.1e7", "fastest_over_slowest": "1.0e3, 2.5e2, 52, 22"}}, "sites_and_saddles_in_PBEsol": {"terrace site": {"nearest_neighbours_A": "2 Rh at 2.37, 2 Rh at 2.39", "distance_beyond_the_edge's_row_A": -3.93, "height_over_the_edge's_row_A": 1.55, "most_displaced_atom_of_the_slab": "Rh, by 0.09 Å", "adatom's_Bader_charge_e": 1.18, "adatom's_Hirshfeld_moment_muB": 0.0, "change_in_the_work_function_eV": -0.59, "atoms_around_the_adatom_A": "Ti 0.00 0.00 0.00; Rh 1.36 1.53 -1.20; Rh -1.36 1.53 -1.20; Rh 1.35 -1.15 -1.60; Rh -1.36 -1.15 -1.60; Rh 0.00 0.46 -3.25"}, "saddle on the terrace": {"energy_over_the_terrace_site_eV": 0.752, "nearest_neighbours_A": "2 Rh at 2.15", "distance_beyond_the_edge's_row_A": -3.95, "height_over_the_edge's_row_A": 1.71, "most_displaced_atom_of_the_slab": "Rh, by 0.12 Å", "adatom's_Bader_charge_e": 1.11, "adatom's_Hirshfeld_moment_muB": 0.0, "change_in_the_work_function_eV": -0.66, "adatom's_rough_share_of_the_motion_along_the_path": 0.97, "atoms_around_the_adatom_A": "Ti 0.00 0.00 0.00; Rh 0.00 1.66 -1.37; Rh 0.00 -1.19 -1.80; Rh 2.67 -1.08 -1.80; Rh -2.67 -1.07 -1.80; Rh 2.67 1.55 -1.42; Rh -2.67 1.56 -1.42; Rh 1.34 0.49 -3.42; Rh -1.35 0.49 -3.42"}, "site at the brink": {"energy_over_the_terrace_site_eV": 0.242, "nearest_neighbours_A": "2 Rh at 2.35, 2 Rh at 2.44", "distance_beyond_the_edge's_row_A": -1.35, "height_over_the_edge's_row_A": 1.56, "most_displaced_atom_of_the_slab": "Rh, by 0.09 Å", "adatom's_Bader_charge_e": 1.17, "adatom's_Hirshfeld_moment_muB": 0.0, "change_in_the_work_function_eV": -0.66, "atoms_around_the_adatom_A": "Ti 0.00 0.00 0.00; Rh -1.35 -1.05 -1.61; Rh 1.35 -1.05 -1.61; Rh -1.34 1.58 -1.28; Rh 1.35 1.58 -1.28; Rh 0.00 0.54 -3.28"}, "saddle of the descent by a hop": {"energy_over_the_terrace_site_eV": 1.557, "nearest_neighbours_A": "1 Rh at 2.13, 1 Rh at 2.14", "distance_beyond_the_edge's_row_A": 0.58, "height_over_the_edge's_row_A": 1.54, "most_displaced_atom_of_the_slab": "Rh, by 0.12 Å", "adatom's_Bader_charge_e": 1.05, "adatom's_Hirshfeld_moment_muB": 0.0, "change_in_the_work_function_eV": -0.85, "adatom's_rough_share_of_the_motion_along_the_path": 0.96, "atoms_around_the_adatom_A": "Ti 0.00 0.00 0.00; Rh 1.44 -0.33 -1.54; Rh -1.44 -0.33 -1.54; Rh 0.00 1.34 -3.05; Rh 1.34 -2.94 -1.96; Rh -1.34 -2.94 -1.96; Rh 0.00 -1.37 -3.56"}, "saddle of the descent by exchange": {"energy_over_the_terrace_site_eV": 1.077, "nearest_neighbours_A": "1 Rh at 2.18, 1 Rh at 2.24, 1 Rh at 2.42", "distance_beyond_the_edge's_row_A": -0.93, "height_over_the_edge's_row_A": 1.09, "most_displaced_atom_of_the_slab": "Rh, by 0.97 Å, with its neighbours 1 Ti at 2.18 Å", "adatom's_Bader_charge_e": 1.19, "adatom's_Hirshfeld_moment_muB": 0.0, "change_in_the_work_function_eV": -0.42, "adatom's_rough_share_of_the_motion_along_the_path": 0.39, "atoms_around_the_adatom_A": "Ti 0.00 0.00 0.00; Rh -0.90 1.93 -0.46; Rh -0.84 -1.64 -1.28; Rh 1.95 1.13 -0.88; Rh 1.91 -1.54 -1.26; Rh 0.54 0.07 -2.84; Rh -2.10 0.08 -2.85; Rh -3.41 1.12 -0.90; Rh 0.57 2.74 -2.43; Rh -3.46 -1.51 -1.29"}, "site at the step's foot": {"energy_over_the_terrace_site_eV": -0.403, "nearest_neighbours_A": "2 Rh at 2.41, 2 Rh at 2.44, 1 Rh at 2.73", "distance_beyond_the_edge's_row_A": 2.73, "height_over_the_edge's_row_A": -0.19, "most_displaced_atom_of_the_slab": "Rh, by 0.07 Å", "adatom's_Bader_charge_e": 1.26, "adatom's_Hirshfeld_moment_muB": 0.0, "change_in_the_work_function_eV": -0.35, "atoms_around_the_adatom_A": "Ti 0.00 0.00 0.00; Rh 1.36 -1.08 -1.67; Rh -1.36 -1.08 -1.67; Rh -1.35 1.55 -1.32; Rh 1.35 1.55 -1.32; Rh 0.00 -2.73 -0.19; Rh 0.00 0.52 -3.39; Rh 2.69 -2.74 -0.21; Rh -2.69 -2.74 -0.21"}, "saddle along the step's foot": {"energy_over_the_terrace_site_eV": 0.276, "nearest_neighbours_A": "1 Rh at 2.20, 1 Rh at 2.36", "distance_beyond_the_edge's_row_A": 2.45, "height_over_the_edge's_row_A": 0.05, "most_displaced_atom_of_the_slab": "Rh, by 0.16 Å", "adatom's_Bader_charge_e": 1.22, "adatom's_Hirshfeld_moment_muB": 0.0, "change_in_the_work_function_eV": -0.35, "adatom's_rough_share_of_the_motion_along_the_path": 0.98, "atoms_around_the_adatom_A": "Ti 0.00 0.00 0.00; Rh 0.00 -0.80 -2.05; Rh 0.00 1.84 -1.48; Rh -1.33 -2.35 -0.38; Rh 1.34 -2.35 -0.38; Rh -2.68 -0.74 -1.88; Rh 2.68 -0.74 -1.88; Rh -2.67 1.86 -1.57; Rh 2.67 1.86 -1.57; Rh -1.35 0.84 -3.60; Rh 1.35 0.84 -3.60; Rh 0.00 -3.43 -2.39"}}, "clean_surface": {"work_function_eV": {"PBEsol": 5.1, "r²SCAN+rVV10": 5.05, "RPBE": 4.79}, "largest_Hirshfeld_moment_of_an_atom_muB": {"PBEsol": 0.0, "r²SCAN+rVV10": 0.63, "RPBE": 0.0}}, "free_atom": {"moment_muB": {"PBEsol": 4.0, "r²SCAN+rVV10": 4.0, "RPBE": 3.7}, "note": "Each is that method's lowest state, while the real atom has 2 unpaired electrons (by ASE's table)."}, "notes_on_the_results": {"doubts": ["For the terrace site, saddle on the terrace, site at the brink, saddle of the descent by a hop, saddle of the descent by exchange, site at the step's foot, saddle along the step's foot and clean slab, the program warned in r²SCAN+rVV10 that it couldn't confirm the electronic state as the lowest.", "The clean slab is magnetic in r²SCAN+rVV10 (up to 0.63 μB on an atom), but not in PBEsol and RPBE. That magnetism may be an error of the functional, which its values then carry."]}, "run_times": ["r²SCAN+rVV10 relaxation of a bulk metal in the DFT code (1 atoms): 9 s on 8 vCPUs (AMD EPYC).", "r²SCAN+rVV10 relaxation of a clean slab (80 atoms): 2,379 s on 16 vCPUs (AMD EPYC).", "PBEsol relaxation of a bulk metal in the DFT code (1 atoms): 8 s on 8 vCPUs (AMD EPYC).", "PBEsol relaxation of a clean slab, 2 runs (80 atoms): 96 to 329 s each on 16 vCPUs (AMD EPYC).", "search for sites and paths on the learned potential PET-MAD-S v1.6.0 (81 atoms): 316 s on 8 vCPUs (Intel Xeon).", "PBEsol single points that steer the search in the DFT code, 6 runs (81 atoms): 9 to 17 s each on one H100.", "search for sites and paths on the learned potential PET-MAD-S v1.6.0, corrected to the DFT points so far, 3 runs (81 atoms): 304 to 450 s each on 8 vCPUs (AMD EPYC, Intel Xeon).", "PBEsol points that settle a minimum, and its search for lower states, in the DFT code, 3 runs (81 atoms): 34 to 35 s each on one H100.", "PBEsol points that settle a saddle, and its search for lower states, in the DFT code, 4 runs (81 atoms): 37 to 48 s each on one H100.", "PBEsol single point of a clean slab, with the search for lower states, in the DFT code (80 atoms): 294 s on 16 vCPUs (AMD EPYC).", "PBEsol states of a free atom in the DFT code (1 atoms): 24 s on 8 vCPUs (AMD EPYC).", "PBEsol single points for the adatom's vibrations in the DFT code, 6 runs (81 atoms): 20 to 31 s each on one H100.", "r²SCAN+rVV10 single point of a clean slab, with the search for lower states, in the DFT code (80 atoms): 3,438 s on 16 vCPUs (AMD EPYC).", "r²SCAN+rVV10 states of a free atom in the DFT code (1 atoms): 146 s on 8 vCPUs (AMD EPYC).", "r²SCAN+rVV10 points that settle a minimum, and its search for lower states, in the DFT code, 3 runs (81 atoms): 82 to 184 s each on one H100.", "r²SCAN+rVV10 points that settle a saddle, and its search for lower states, in the DFT code, 4 runs (81 atoms): 97 to 204 s each on one H100.", "RPBE relaxation of a bulk metal in the DFT code (1 atoms): 8 s on 8 vCPUs (AMD EPYC).", "RPBE relaxation of a clean slab, 2 runs (80 atoms): 199 to 441 s each on 16 vCPUs (AMD EPYC).", "RPBE single point of a clean slab, with the search for lower states, in the DFT code (80 atoms): 369 s on 16 vCPUs (AMD EPYC).", "RPBE states of a free atom in the DFT code (1 atoms): 65 s on 8 vCPUs (AMD EPYC).", "RPBE points that settle a minimum, and its search for lower states, in the DFT code, 3 runs (81 atoms): 35 to 41 s each on one H100.", "RPBE points that settle a saddle, and its search for lower states, in the DFT code, 4 runs (81 atoms): 39 to 65 s each on one H100."]}